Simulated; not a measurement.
{"formula": "Sr2In3Sn3", "space_group": "Pmmm", "property": "Bader charges", "method": {"name": "r²SCAN, with Bader's analysis of the density", "program": "our DFT code", "known_error": "In our tests on over 100 crystals, our DFT code's and VASP's mean charges of an element differed by 0.01 e in the median, and by about 0.3 e at most, in perchlorates, where our DFT code's match a calculation with all the electrons."}, "notes": ["Sites are numbered by element in the order of the structure's list, and are given only where an element's atoms differ by 0.05 e or more.", "A Bader charge is not an oxidation state: in a salt it's usually smaller, and in an alloy it also counts how the atoms share the space.", "Our own script averages the atoms' charges, and gives any maximum of the density on a bond between two like atoms of a non-metal or metalloid to those atoms.", "Electrons between the atoms, as in an electride, count as an atom's unless the density has a maximum there.", "The values leave out spin–orbit coupling.", "The remaining notes are on the crystal's structure and ground state.", "r²SCAN puts grey tin, the reference for Sn, about 0.1 eV per atom too far below white tin, the metal (against the real difference in Mehl et al., arXiv:2010.07168). So a metal's formation energy can be about 0.1 eV too high for each Sn atom, as our fit to measured intermetallics also finds, with a wide scatter. That changes its energy above the hull only where elemental Sn is a competing phase."], "values": {"mean_charges_e": {"Sr": 1.27, "In": -0.25, "Sn": -0.6}, "charges_of_unlike_sites_e": {"In1": -0.29, "In2": -0.22, "Sn1": -0.69, "Sn2": -0.58, "Sn3": -0.54}, "mean_basin_volumes_Å3": {"Sr": 19.1, "In": 29.4, "Sn": 33.3}}, "structure": {"cell": {"a": 4.815, "b": 4.944, "c": 9.506}, "sites": [["Sr", "2q", 0, 0, 0.2516], ["In", "1e", 0, 0.5, 0], ["In", "2t", 0.5, 0.5, 0.2473], ["Sn", "1b", 0.5, 0, 0], ["Sn", "1d", 0.5, 0, 0.5], ["Sn", "1g", 0, 0.5, 0.5]], "relaxed_in": "r²SCAN", "starting_structure": "a calculated one, made by putting other elements into a structure from the Materials Project or the Crystallography Open Database and relaxing it with the learned potential PET-OMat"}, "ground_state": {"method": "r²SCAN", "program": "our DFT code", "energy_above_hull_meV_per_atom": 92, "magnetic_order": "none"}, "run_times": {"this_property": ["Our DFT code, r²SCAN single point with Bader charges (8 atoms, 392 k-points): 33 s on 4 vCPUs (AMD EPYC)."]}}